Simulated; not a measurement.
{"formula": "GeO2", "space_group": "Ima2", "property": "effective masses", "method": {"name": "r²SCAN without spin–orbit coupling or phonons, as the bare bands' conductivity masses, averaged over each edge's carriers at 300 K", "program": "The DFT code and BoltzTraP2 26.3.1", "known_error": "We have no test on bands as narrow as its holes', whose masses depend strongly on the functional, and whose real carriers often hop as small polarons, while in our tests the electrons' masses of 12 semiconductors were 8% off HSE06's."}, "notes": ["A carrier's mass is the harmonic mean over directions.", "The distance to the next band is the least at one k-point, among the states within 0.1 eV of the edge.", "Coordinates of k are in the reciprocal axes of the conventional cell.", "The remaining notes are on the crystal's structure and ground state.", "The gap in r²SCAN is typically 20 to 30% too narrow, by our tests."], "structure": {"cell": {"a": 10.893, "b": 8.327, "c": 5.086}, "sites": [["Ge", "8c", 0.105, 0.139, 0], ["O", "4a", 0, 0, 0.1136], ["O", "4b", 0.25, 0.0585, 0.0655], ["O", "8c", 0.0853, 0.1785, 0.6659]], "relaxed_in": "r²SCAN", "starting_structure": "a calculated one from the Alexandria database"}, "values": {"electron_mass_mₑ": 0.52, "electron_masses_by_direction_mₑ": {"along a": 0.46, "along c": 0.52, "along b": 0.6}, "electron_density_of_states_mass_mₑ": 0.51, "effective_density_of_conduction_states_at_300_K_per_cm3": 9.2e+18, "conduction_bottom_at": "Γ", "distance_to_the_next_conduction_band_eV": 2.76, "hole_mass_mₑ": 8.9, "hole_masses_by_direction_mₑ": {"along a": 6.6, "along c": 7.8, "along b": 18}, "hole_density_of_states_mass_mₑ": 11, "effective_density_of_valence_states_at_300_K_per_cm3": 9.2e+20, "valence_top_at": "zone-boundary point k = (0, 0.5, 0.5)", "distance_to_the_next_valence_band_eV": 0.0}, "ground_state": {"method": "r²SCAN", "program": "dft", "energy_above_hull_meV_per_atom": 96, "magnetic_order": "none"}, "notes_on_the_results": {"notes": ["The remaining notes are on the crystal's structure and ground state.", "The crystal lies 96 meV per atom above another structure of this formula, one from the Materials Project in space group P4_2/mnm."]}, "run_times": {"this_property": ["r²SCAN single point with band energies (12 atoms, 45 k-points, bands at 54 k-points): 15 s on 4 vCPUs (AMD EPYC).", "r²SCAN single point with band energies, 4 runs (12 atoms, 45 k-points): from 16 s (bands at 320 k-points) to 19 s (bands at 262 k-points) on 16 vCPUs (AMD EPYC), summing to 69 s.", "BoltzTraP2, band interpolation and Boltzmann transport (12 atoms, 6 bands, 447 irreducible k-points): 7 s on 4 vCPUs (AMD EPYC).", "Together these used 20 vCPU-minutes."]}}